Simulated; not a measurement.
{"formula": "CaPd3Ga2", "space_group": "P6/mmm", "property": "Bader charges", "method": {"name": "r²SCAN, with Bader's analysis of the density", "program": "our DFT code", "known_error": "In our tests on over 100 crystals, our DFT code's and VASP's mean charges of an element differed by 0.01 e in the median, and by about 0.3 e at most, in perchlorates, where our DFT code's match a calculation with all the electrons."}, "notes": ["A Bader charge is not an oxidation state: in a salt it's usually smaller, and in an alloy it also counts how the atoms share the space.", "Our own script averages the atoms' charges, and gives any maximum of the density on a bond between two like atoms of a non-metal or metalloid to those atoms.", "Electrons between the atoms, as in an electride, count as an atom's unless the density has a maximum there."], "values": {"mean_charges_e": {"Ca": 1.46, "Pd": -0.69, "Ga": 0.3}, "mean_basin_volumes_Å3": {"Ca": 14.4, "Pd": 21.0, "Ga": 14.7}}, "structure": {"cell": {"a": 5.6, "c": 3.929}, "sites": [["Ca", "1a", 0, 0, 0], ["Pd", "3g", 0.5, 0, 0.5], ["Ga", "2c", "1/3", "2/3", 0]], "relaxed_in": "r²SCAN", "starting_structure": "a calculated one from the Open Quantum Materials Database"}, "ground_state": {"method": "r²SCAN", "program": "our DFT code", "energy_above_hull_meV_per_atom": 11, "magnetic_order": "none"}, "notes_on_the_results": {"notes": ["The remaining notes are on the crystal's structure and ground state.", "The crystal lies 11 meV per atom above another structure of this formula, one from our own calculations in space group Imma."]}, "run_times": {"this_property": ["Our DFT code, r²SCAN single point with Bader charges (6 atoms, 1,053 k-points): 16 s on 4 vCPUs (AMD EPYC)."]}}